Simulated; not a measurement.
{"formula": "Ag3Ni(PO4)2", "space_group": "C2/m", "property": "phonon spectrum", "method": {"name": "harmonic phonons by finite displacements in r²SCAN+U", "program": "Our DFT code for the forces and phonopy 4.13 for the interpolation, with our own scripts for the force constants and sums", "known_error": "In our tests of r²SCAN, 11 of 136 crystals with a measured structure had an imaginary mode, and in 7 crystals whose lowest mode was at 20i to 73i cm⁻¹, VASP's lay within 9 cm⁻¹ of it."}, "notes": ["The force constants are from frozen waves at 6 distinct wavevectors, on a superlattice that is at least 10 Å across. The softest waves were calculated again with more k-points.", "The electrons are smeared by 0.15 eV, which weakens any anomaly that comes from the Fermi surface.", "The zone's boundary is listed only where a wave doubles the cell.", "r²SCAN can invent an imaginary mode in a magnetic metal: in our test it gave a stable ferromagnet (hcp Co) a large one, in two programs.", "The k-points can move a metal's low modes far: in our tests a denser mesh raised one by half in one metal, and made a large imaginary one real in another.", "The dispersion's lines are in the reciprocal axes of the conventional cell, and run from Γ up to the wave that doubles the primitive cell. A point with * is interpolated, which is least sure for the lowest branches, and can make a real mode imaginary.", "A negative frequency is an imaginary one.", "Wavevectors q are in the reciprocal axes of the conventional cell.", "The remaining notes are on the crystal's structure and ground state.", "r²SCAN+U can choose the wrong magnetic order, or give one to a crystal that really has none."], "caution": "Some of these results are doubtful; see the notes after them.", "values": {"has_imaginary_modes": true, "most_imaginary_frequency_cm-1": -31, "most_imaginary_at": "q = (1, 0, 0)", "highest_frequency_cm-1": 1067, "optical_frequencies_at_gamma_cm-1": [57, 57, 62, 78, 82, 94, 105, 116, 130, 147, 181, 195, 197, 203, 220, 220, 238, 252, 265, 309, 320, 396, 397, 424, 445, 478, 491, 534, 541, 571, 574, 915, 921, 927, 935, 944, 956, 1033, 1038], "frequencies_at_zone_boundary_cm-1": {"q = (1, 0, 0)": [-31, 42, 48, 51, 57, 70, 78, 91, 95, 99, 105, 130, 181, 185, 192, 193, 201, 228, 234, 240, 248, 258, 292, 315, 367, 415, 425, 438, 471, 493, 533, 549, 574, 579, 919, 921, 925, 927, 942, 946, 1048, 1067], "q = (0, 0, 1/2)": [36, 42, 46, 64, 66, 92, 95, 96, 104, 107, 129, 140, 152, 152, 156, 178, 205, 220, 220, 239, 246, 248, 273, 315, 390, 396, 436, 445, 482, 488, 531, 550, 568, 574, 921, 924, 927, 930, 933, 951, 1028, 1036], "q = (1, 0, 1/2)": [42, 55, 56, 70, 84, 86, 90, 93, 96, 115, 122, 146, 150, 177, 190, 192, 201, 209, 213, 236, 238, 241, 274, 286, 382, 415, 432, 444, 477, 489, 536, 551, 572, 576, 912, 923, 925, 933, 935, 938, 1044, 1065], "q = (1/2, 1/2, 0)": [47, 51, 52, 67, 69, 79, 92, 93, 100, 127, 153, 155, 171, 176, 186, 191, 213, 215, 221, 233, 255, 261, 291, 316, 398, 411, 420, 434, 484, 486, 527, 549, 564, 581, 905, 918, 922, 943, 956, 960, 1040, 1047], "q = (1/2, 1/2, 1/2)": [49, 68, 68, 77, 83, 92, 102, 106, 118, 118, 139, 152, 155, 162, 197, 204, 211, 216, 225, 230, 238, 242, 274, 274, 393, 416, 430, 440, 485, 488, 533, 548, 570, 571, 908, 914, 921, 936, 947, 967, 1035, 1044]}, "dispersion_cm-1": {"(ζ, 0, 0)": {"ζ = 0": [0, 0, 0, 57, 57, 62, 78, 82, 94, 105, 116, 130, 147, 181, 195, 197, 203, 220, 220, 238, 252, 265, 309, 320, 396, 397, 424, 445, 478, 491, 534, 541, 571, 574, 915, 921, 927, 935, 944, 956, 1033, 1038], "ζ = 1/2*": [28, 29, 46, 58, 63, 80, 81, 95, 101, 101, 106, 121, 149, 164, 189, 199, 218, 219, 235, 236, 253, 258, 299, 318, 378, 416, 428, 435, 475, 492, 527, 550, 566, 583, 919, 920, 921, 933, 939, 954, 1043, 1051], "ζ = 1": [-31, 42, 48, 51, 57, 70, 78, 91, 95, 99, 105, 130, 181, 185, 192, 193, 201, 228, 234, 240, 248, 258, 292, 315, 367, 415, 425, 438, 471, 493, 533, 549, 574, 579, 919, 921, 925, 927, 942, 946, 1048, 1067]}, "(0, ζ, 0)": {"ζ = 0": [0, 0, 0, 57, 57, 62, 78, 82, 94, 105, 116, 130, 147, 181, 195, 197, 203, 220, 220, 238, 252, 265, 309, 320, 396, 397, 424, 445, 478, 491, 534, 541, 571, 574, 915, 921, 927, 935, 944, 956, 1033, 1038], "ζ = 1/2*": [45, 46, 55, 58, 69, 69, 83, 86, 93, 137, 154, 163, 176, 181, 190, 198, 209, 218, 229, 237, 239, 256, 298, 307, 398, 411, 418, 434, 483, 487, 531, 545, 571, 575, 907, 917, 929, 939, 950, 964, 1036, 1050], "ζ = 1": [-31, 42, 48, 51, 57, 70, 78, 91, 95, 99, 105, 130, 181, 185, 192, 193, 201, 228, 234, 240, 248, 258, 292, 315, 367, 415, 425, 438, 471, 493, 533, 549, 574, 579, 919, 921, 925, 927, 942, 946, 1048, 1067]}, "(0, 0, ζ)": {"ζ = 0": [0, 0, 0, 57, 57, 62, 78, 82, 94, 105, 116, 130, 147, 181, 195, 197, 203, 220, 220, 238, 252, 265, 309, 320, 396, 397, 424, 445, 478, 491, 534, 541, 571, 574, 915, 921, 927, 935, 944, 956, 1033, 1038], "ζ = 1/4*": [18, 28, 51, 62, 65, 72, 81, 89, 90, 108, 119, 135, 146, 168, 174, 205, 207, 216, 233, 237, 237, 262, 286, 317, 393, 397, 430, 446, 480, 490, 532, 545, 571, 574, 918, 921, 927, 932, 940, 953, 1030, 1037], "ζ = 1/2": [36, 42, 46, 64, 66, 92, 95, 96, 104, 107, 129, 140, 152, 152, 156, 178, 205, 220, 220, 239, 246, 248, 273, 315, 390, 396, 436, 445, 482, 488, 531, 550, 568, 574, 921, 924, 927, 930, 933, 951, 1028, 1036]}}, "density_of_states": {"bin_width_cm-1": 100, "percent_of_modes": [19, 18, 18, 4, 12, 10, 0, 0, 0, 14, 5], "percent_imaginary": "<0.1"}, "mean_frequency_cm-1": null, "zero_point_energy_meV_per_atom": null, "vibrational_entropy_J_per_K_mol_atoms": null, "isochoric_heat_capacity_J_per_K_mol_atoms": null}, "structure": {"cell": {"a": 8.725, "b": 5.494, "c": 6.843, "beta": 94.24}, "sites": [["Ag", "2a", 0, 0, 0], ["Ag", "4i", 0.3157, 0, 0.7695], ["Ni", "2c", 0, 0, 0.5], ["P", "4i", 0.3406, 0, 0.2794], ["O", "4i", 0.2287, 0, 0.4408], ["O", "4i", 0.2463, 0, 0.0784], ["O", "8j", 0.0545, 0.2711, 0.71]], "relaxed_in": "r²SCAN+U (U = 2.4 eV on Ni)", "starting_structure": "a calculated one, made by putting other elements into a structure from the Materials Project or the Crystallography Open Database and relaxing it with the learned potential PET-OMat"}, "ground_state": {"method": "r²SCAN+U", "program": "our DFT code", "energy_above_hull_meV_per_atom": 21, "magnetic_order": "ferromagnetic"}, "notes_on_the_results": {"notes": ["There are imaginary modes at 1 of the 6 wavevectors that were calculated. The lowest calculated mode is 31i cm⁻¹ at the zone-boundary point q = (1, 0, 0). It has 87% of its kinetic energy on O. O moves furthest. So the crystal, as calculated, would distort at 0 K, unless zero-point motion prevents it. Heat can make such a structure stable, which harmonic phonons can't show.", "The sums over the modes don't count as values, since they need every mode to be real. With every imaginary mode taken as a real one of the same size, the sums over the zone give a mean frequency of 387 cm⁻¹, a zero-point energy of 72.0 meV per atom, and at 298 K an entropy of 23.3 and a heat capacity of 18.3 J/(K·mol of atoms). The lowest gap in the spectrum runs from 322 to 367 cm⁻¹.", "It's calculated as a metal, without LO–TO splitting, so if the real crystal has a gap, the top of each band of modes may be too low.", "The forces are those of its calculated ferromagnetic order at 0 K.", "The remaining notes are on the crystal's structure and ground state.", "The ground state's Fermi level lies about 0.4 eV below a gap of about 2.1 eV, with 1 hole between them for every 14 atoms.", "The crystal comes out as a metal with its U, which suits insulators: a U favours moments, and an order of charges or orbitals that would open a gap can be missed."]}, "run_times": {"this_property": ["Our DFT code, r²SCAN+U single point, 147 runs (spin-polarised): from 20 s (14 atoms, 288 k-points) to 3.4 min (28 atoms, 300 k-points) on 16 vCPUs (AMD EPYC), summing to 3.6 h.", "phonopy, phonon spectrum and thermal properties from given force constants (14 atoms): 3 s on 4 vCPUs (AMD EPYC).", "phonopy, phonon density of states from given force constants (14 atoms): 2 s on 4 vCPUs (Intel Xeon).", "phonopy, phonon dispersion from given force constants (14 atoms): 2 s on 4 vCPUs (AMD EPYC).", "Together these used 58 vCPU-hours."]}}